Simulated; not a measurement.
{"formula": "KLiIn2Br8", "space_group": "I-4m2", "property": "relaxed structure and formation energy", "method": {"name": "r²SCAN+rVV10", "program": "dft"}, "notes": ["A learned potential took the relaxation's first steps, and DFT finished it. No distortion of lower symmetry was looked for, except any that an order of spins or orbitals brings, so the crystal may be unstable against one.", "The hull is built from a list of measured and predicted phases of these elements, in the same method. Most of those were relaxed by a learned potential and then loosely by DFT, which in a few left the potential's cell as it was.", "A label such as In1 counts that element's sites, in the structure's order.", "The formation energy is relative to bcc K, bcc Li, fcc In and solid Br₂.", "Our list of phases has no other structure of this formula, so none was compared.", "The gap of a halide in r²SCAN+rVV10 is typically 25 to 35% too narrow, by our tests."], "caution": "Some of these results are doubtful; see the notes after them.", "structure": {"cell": {"a": 10.038, "c": 8.626}, "sites": [["K", "2a", 0, 0, 0], ["Li", "2c", 0, 0.5, 0.25], ["In", "2b", 0, 0, 0.5], ["In", "2d", 0, 0.5, 0.75], ["Br", "8i", 0.1991, 0, 0.6779], ["Br", "8i", 0.3136, 0, 0.0564]], "relaxed_in": "r²SCAN+rVV10", "before_relaxation": {"source": "a calculated one from the Alexandria database", "space_group": "I-4m2", "cell": {"a": 12.914, "c": 7.645}, "sites": [["K", "2a", 0, 0, 0], ["Li", "2c", 0, 0.5, 0.25], ["In", "2b", 0, 0, 0.5], ["In", "2d", 0, 0.5, 0.75], ["Br", "8i", 0.1634, 0, 0.6853], ["Br", "8i", 0.3557, 0, 0.0198]]}}, "values": {"formation_energy_eV_per_atom": -1.185, "energy_above_hull_meV_per_atom": 112, "cohesive_energy_eV_per_atom": 2.83, "band_gap_eV": 3.27, "gap_is_direct": true, "least_direct_gap_eV": 3.27, "density_g_per_cm3": 3.5, "volume_Å3_per_atom": 36.21, "magnetic_order": "none", "dimensions_of_bonding": 3, "is_polar": false, "nearest_neighbours_Å": {"In–Br": 2.51, "Li–Br": 3.08, "K–Br": 3.18}, "neighbours": {"K": "8 Br (4 at 3.18 and 4 at 3.42 Å)", "Li": "8 Br (4 at 3.08 and 4 at 3.24 Å) [distorted LiBr₈ triangular dodecahedron]", "In1": "4 Br at 2.52 Å [InBr₄ tetrahedron, angles 105 to 112°]", "In2": "4 Br at 2.51 Å [InBr₄ tetrahedron, angles 97 to 116°]", "Br1": "1 In at 2.52 Å, 1 Li at 3.08 Å and 1 K at 3.42 Å", "Br2": "1 In at 2.51 Å, 1 K at 3.18 Å and 1 Li at 3.24 Å"}, "lowest_mixture_of_other_formulas": [{"formula": "InBr3", "space_group": "C2/m", "share_of_atoms": 0.5, "formation_energy_eV_per_atom": -1.007, "structure_is_from": "the Materials Project"}, {"formula": "K2LiInBr6", "space_group": "P2_1/c", "share_of_atoms": 0.417, "formation_energy_eV_per_atom": -1.559, "structure_is_from": "Alexandria"}, {"formula": "LiBr", "space_group": "Fm-3m", "share_of_atoms": 0.083, "formation_energy_eV_per_atom": -1.736, "structure_is_from": "the Materials Project"}], "energy_above_that_mixture_meV_per_atom": 112}, "notes_on_the_results": {"notes": ["The crystal's relaxation moved far from the starting structure.", "Through its 8 Br, Li shares edges with 2 In, and corners with 4 In. Through its 4 Br, In1 shares corners with 4 Li. Through its 4 Br, In2 shares edges with 2 Li. That count leaves out K.", "The crystal's strongest bonds, judged by their lengths, formed chains before its relaxation, and now form a three-dimensional network. A bond that joins them, Li–Br, has shortened from 4.37 to 3.08 Å.", "No moments survive from a start with parallel spins.", "The band gap is direct, at Γ."], "on_the_method": {"known_error": "On compounds with a large volume per atom in our tests, it missed measured formation enthalpies by 0.06 eV per atom and volumes by 1.7% on average. Its competing phases and elements may have used any of our builds. Put on one zero, their energies agreed within 0.13 meV per atom in nine of ten, but about one magnetic run in fifty ended in another state."}}, "run_times": {"relaxation_and_ground_state": ["The learned potential PET-MAD, first guess at the structure, which DFT may not use (12 atoms): 11 s on 4 vCPUs (AMD EPYC).", "r²SCAN+rVV10 single point (12 atoms, 3×3×3 k-mesh, spin-polarised): 13 s on 4 vCPUs (AMD EPYC).", "r²SCAN+rVV10 relaxation, 2 runs (12 atoms): 7 s (5×5×5 k-mesh, 2 steps) and 9 s (3×3×3 k-mesh, 10 steps) on 16 vCPUs.", "r²SCAN+rVV10 relaxation (12 atoms, 3×3×3 k-mesh, 2 steps): 6 s on 4 vCPUs (AMD EPYC).", "r²SCAN+rVV10 single point with band energies (12 atoms, 3×3×3 k-mesh, bands at 38 k-points): 5 s on 16 vCPUs (AMD EPYC).", "r²SCAN+rVV10 single point with band energies (12 atoms, 3×3×3 k-mesh, bands at 21 k-points): 12 s on 4 vCPUs (AMD EPYC).", "Together these used 8.4 vCPU-minutes."]}}